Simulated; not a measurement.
{"formula": "LaBiO4", "space_group": "C2/c", "property": "surface energy and band edges", "of": {"face": "(1 1 -1)", "terminations": ["O, with O at 0.37 Å and La at 0.87 Å beneath it as cut", "Bi, with O at 0.65 Å beneath it as cut"]}, "method": {"name": "r²SCAN on a slab", "program": "dft"}, "notes": ["The cut breaks 10.8 Bi–O (2.03 to 2.32 Å) and 5.4 La–O (2.54 to 2.73 Å) bonds per nm², for the two new faces together.", "The slab's two sides differ, so its energy and stress are their means, and any pair of numbers is in the order of the terminations.", "The slab is bare and stoichiometric. A learned potential (PET-OMat) chose its cut.", "The values leave out spin–orbit coupling.", "The remaining notes are on the crystal's structure and ground state.", "The gap in r²SCAN is typically 20 to 30% too narrow, by our tests."], "caution": "Some of these results are doubtful; see the notes after them.", "structure": {"cell": {"a": 7.433, "b": 11.575, "c": 5.333, "beta": 128.98}, "sites": [["La", "4e", 0, 0.139, 0.25], ["Bi", "4e", 0, 0.5952, 0.25], ["O", "8f", 0.159, 0.2882, 0.6624], ["O", "8f", 0.2306, 0.4706, 0.2215]], "relaxed_in": "r²SCAN", "starting_structure": "a calculated one from the Open Quantum Materials Database", "slab": {"atoms": 60, "thickness_A": 24.1, "surface_cell": {"a": 5.82, "b": 6.88, "gamma": 112.3}}}, "values": {"mean_surface_energy_J_per_m2": null, "ionisation_energy_eV": null, "electron_affinity_eV": null}, "ground_state": {"method": "r²SCAN", "program": "dft", "energy_above_hull_meV_per_atom": 18, "magnetic_order": "none"}, "notes_on_the_results": {"notes": ["As cut, the slab has an electric field inside, from a polar cut or from charge that passes between its sides, and it wasn't relaxed. Another termination of this face needn't have one. Such a field tilts a slab's levels, and makes its energy depend on its thickness. So its figures are unreliable, and none is given as a value.", "The remaining notes are on the crystal's structure and ground state.", "The crystal lies 18 meV per atom above another structure of this formula, one from our own calculations in space group P2_1/c."], "on_the_method": {"known_error": "None applies, since it gives no value."}}, "run_times": {"this_property": ["The learned potential PET-OMat, first guess at the structure, which DFT may not use (12 atoms): 8 s on 4 vCPUs (AMD EPYC).", "The learned potential PET-OMat, screening and relaxations of candidate slabs, 3 runs (at most 128 atoms): from 53 s (1 face) to 6.7 min (13 faces) on 16 vCPUs, summing to 9.1 min.", "r²SCAN relaxation in a fixed cell, 6 runs (9 k-points, cell with vacuum): from 9 s (36 atoms, 5 steps) to 68 s (72 atoms, 10 steps) on 16 vCPUs (AMD EPYC), summing to 3.0 min.", "r²SCAN single point, 9 runs: from 14 s (48 atoms, 4 k-points, cell with vacuum) to 3.5 min (60 atoms, 80 k-points, cell with vacuum) on 16 vCPUs (AMD EPYC), summing to 6.8 min.", "r²SCAN single point, 6 runs: from 10 s (12 atoms, 72 k-points) to 30 s (36 atoms, 6 k-points, cell with vacuum) on 4 vCPUs (AMD EPYC), summing to 1.9 min.", "r²SCAN single point with band energies, 3 runs (cell with vacuum): from 35 s (36 atoms, 16 k-points, bands at 38 k-points) to 57 s (72 atoms, 9 k-points, bands at 20 k-points) on 16 vCPUs (AMD EPYC), summing to 2.4 min.", "r²SCAN single point with band energies, 2 runs (12 atoms, bands at 1 k-point): 11 s (90 k-points) and 11 s (45 k-points) on 4 vCPUs (AMD EPYC).", "HSE06 single point with band energies (12 atoms, 90 k-points, bands at 1 k-point): 37 s on 16 vCPUs (AMD EPYC).", "HSE06 single point, 3 runs (cell with vacuum): from 5.6 min (24 atoms, 9 k-points) to 42 min (48 atoms, 4 k-points) on 16 vCPUs (AMD EPYC), summing to 58 min.", "Together these used 21 vCPU-hours.", "These runs were for 4 cuts of its faces together."]}}